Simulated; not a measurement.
{"formula": "BaSc2(SeO3)4", "space_group": "P-1", "property": "Seebeck coefficient against doping and temperature", "of": {"carriers": "holes"}, "method": {"name": "Boltzmann equation at a constant relaxation time, on HSE06's bands with spin–orbit coupling, as our own script fitted them to its levels and r²SCAN's", "program": "The DFT code and BoltzTraP2 26.3.1"}, "notes": ["BoltzTraP2 interpolated the bands from 342 k-points that symmetry leaves distinct, and misses further points near the edges by about 1 meV.", "Each mass is that of one parabolic band with as many holes and the same conductivity or Seebeck coefficient.", "The values without an axis are for grains of all orientations side by side. In so low a symmetry the axes are the conductivity's principal ones, which are found anew at each doping and temperature.", "While one sign of carrier conducts, the coefficient depends on how the relaxation time changes with energy, and not on its length. The second set of values has scattering in proportion to the density of states, which in doped crystals missed measurements by more, nearly always falling short, and sometimes had the wrong sign.", "The highest power factor is sought among the dopings of 10¹⁷ to 10²¹ per cm³ that give the coefficient the carriers' own sign, and leave the Fermi level within 0.5 eV of the gap.", "Doping only moves the Fermi level in the static crystal's bands, which is crude at 10²¹ per cm³. Phonon drag and polarons are left out, and whether the crystal can be so doped or so heated isn't calculated.", "The remaining notes are on the crystal's structure and ground state.", "The gap in r²SCAN is typically 20 to 30% too narrow, by our tests."], "caution": "Some of these results are doubtful; see the notes after them.", "structure": {"cell": {"a": 5.374, "b": 7.079, "c": 7.975, "alpha": 85.67, "beta": 89.52, "gamma": 85}, "sites": [["Ba", "1a", 0, 0, 0], ["Sc", "1b", 0, 0, 0.5], ["Sc", "1e", 0.5, 0.5, 0], ["Se", "2i", 0.0063, 0.5479, 0.735], ["Se", "2i", 0.4766, 0.1992, 0.687], ["O", "2i", 0.0231, 0.7119, 0.5721], ["O", "2i", 0.16, 0.6424, 0.8936], ["O", "2i", 0.2459, 0.9359, 0.2999], ["O", "2i", 0.2744, 0.03, 0.6782], ["O", "2i", 0.2976, 0.4155, 0.2095], ["O", "2i", 0.4368, 0.241, 0.895]], "relaxed_in": "r²SCAN", "starting_structure": "a calculated one from the Open Quantum Materials Database"}, "values": {"net_doping_per_cm3": [1e+18, 1e+19, 1e+20, 1e+21], "seebeck_coefficient_microvolt_per_K": {"300 K": [603, 406, 220, 88], "600 K": [706, 508, 312, 129], "900 K": [747, 549, 351, 156]}, "seebeck_coefficient_with_scattering_by_density_of_states_microvolt_per_K": {"300 K": [527, 330, 143, 14], "600 K": [629, 431, 236, 69], "900 K": [688, 489, 293, 108]}, "seebeck_coefficient_by_axis_microvolt_per_K": {"best conducting": {"300 K": [605, 408, 222, 92], "600 K": [710, 512, 317, 135], "900 K": [751, 552, 355, 159]}, "second": {"300 K": [593, 396, 209, 69], "600 K": [688, 490, 294, 111], "900 K": [734, 536, 338, 146]}, "third": {"300 K": [615, 418, 233, 100], "600 K": [717, 518, 322, 134], "900 K": [752, 554, 355, 158]}}, "conductivity_over_relaxation_time_1e18_per_ohm_m_s": {"300 K": [0.013, 0.13, 1.3, 8.9], "600 K": [0.0089, 0.089, 0.86, 6.8], "900 K": [0.0064, 0.064, 0.63, 5.3]}, "conductivity_over_relaxation_time_by_axis_1e18_per_ohm_m_s": {"best conducting": {"300 K": [0.023, 0.23, 2.2, 16], "600 K": [0.016, 0.16, 1.5, 13], "900 K": [0.012, 0.12, 1.1, 9.8]}, "second": {"300 K": [0.011, 0.11, 1.1, 6.5], "600 K": [0.0069, 0.068, 0.65, 4.7], "900 K": [0.0046, 0.046, 0.45, 3.5]}, "third": {"300 K": [0.0053, 0.053, 0.51, 4.1], "600 K": [0.004, 0.04, 0.39, 3.2], "900 K": [0.003, 0.03, 0.29, 2.5]}}, "fermi_level_below_the_valence_band_top_eV": {"300 K": [-0.12, -0.06, 0.01, 0.11], "600 K": [-0.3, -0.19, -0.06, 0.08], "900 K": [-0.52, -0.34, -0.16, 0.04]}, "conductivity_mass_in_electron_masses": {"300 K": [2.1, 2.1, 2.2, 3.2], "600 K": [3.2, 3.2, 3.3, 4.1], "900 K": [4.4, 4.4, 4.5, 5.3]}, "seebeck_mass_in_electron_masses": {"300 K": [2.3, 2.3, 2.4, 3.1], "600 K": [2.6, 2.6, 2.6, 2.5], "900 K": [2.4, 2.4, 2.4, 2.2]}, "highest_power_factor_over_relaxation_time_1e10_W_per_m_K2_s": {"300 K": 7.6, "600 K": 13, "900 K": 14}, "doping_at_that_power_factor_per_cm3": {"300 K": 5e+20, "600 K": 5e+20, "900 K": 7e+20}, "seebeck_coefficient_at_that_power_factor_microvolt_per_K": {"300 K": 122, "600 K": 179, "900 K": 192}, "gap_of_these_bands_eV": 5.64}, "ground_state": {"method": "r²SCAN", "program": "dft", "energy_above_hull_meV_per_atom": 0, "magnetic_order": "none"}, "notes_on_the_results": {"notes": ["The bands are r²SCAN's, corrected by a fit to HSE06's own levels at 49 k-points. Near the edges the fit misses a point that is left out of it by about 8 meV, on average.", "The bands have a gap of 5.64 eV, against a gap of 4.52 eV in r²SCAN with spin–orbit coupling.", "Within 0.3 eV of their top, the valence bands have maxima at the zone-boundary point k = (0.5, 0.5, 0) (one valley) and at the zone-boundary point k = (0.5, 0.5, 0.5) (one valley, 0.26 eV lower). Here k is in the reciprocal axes of the conventional cell. Near the conduction band's bottom the fit misses one of HSE06's own levels by 46 meV. Valleys with a barrier of under 15 meV between them count as one."], "on_the_method": {"known_error": "In our only tests with gaps over 1 eV in r²SCAN, on three oxides and TiCoSb, whose gaps reach 2.2 eV, it fell short of all 14 measured coefficients, typically by a third."}}, "run_times": {"this_property": ["r²SCAN+SOC single point with band energies, 7 runs (19 atoms, 36 k-points): from 17 s (bands at 7 k-points) to 59 s (bands at 64 k-points) on 16 vCPUs (AMD EPYC), summing to 5.1 min.", "Gaussian-process model of a hybrid's correction to the bands, 4 runs: 2 to 4 s each on 4 vCPUs (Intel Xeon), summing to 12 s.", "HSE06+SOC single point with band energies, 3 runs (19 atoms, 12 k-points, light settings): from 4.0 min (bands at 12 k-points) to 4.5 min (bands at 18 k-points) on 16 vCPUs (AMD EPYC), summing to 13 min.", "BoltzTraP2, band interpolation and Boltzmann transport (19 atoms, 18 bands, 342 irreducible k-points): 5 s on 4 vCPUs (Intel Xeon).", "BoltzTraP2, band interpolation and search for valleys (19 atoms, 18 bands, 342 irreducible k-points): 3 s on 4 vCPUs (Intel Xeon).", "Together these used 4.7 vCPU-hours."]}}